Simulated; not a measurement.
{"formula": "CaRh4B", "space_group": "P6/mmm", "property": "plasma frequency and Fermi velocity", "method": {"name": "r²SCAN", "program": "The DFT code and BoltzTraP2 26.3.1", "known_error": "In our tests on 28 metals, its plasma frequencies missed the measured ones by 13% in the median and were mostly too high, most of all in the magnets Fe and FeSn, at 1.7 and 2.6 times the measured."}, "notes": ["BoltzTraP2 interpolated the bands from 610 irreducible k-points. The sums over the Fermi surface are at 300 K, without spin–orbit coupling. The plasma frequency is Drude's, unscreened. All electrons are taken to have one mean free path λ, which isn't calculated. Correlations that make electrons heavier are left out."], "values": {"plasma_frequency_eV": 4.07, "rms_fermi_velocity_1e5_m_per_s": 3.19, "resistivity_times_mean_free_path_1e-16_ohm_m2": 10.4, "lowest_plasma_frequency_eV": 3.87, "highest_plasma_frequency_eV": 4.44, "resistivity_times_mean_free_path_along_best_axis_1e-16_ohm_m2": 8.15, "resistivity_times_mean_free_path_along_worst_axis_1e-16_ohm_m2": 12.2}, "structure": {"cell": {"a": 5.392, "c": 7.204}, "sites": [["Ca", "1a", 0, 0, 0], ["Ca", "1b", 0, 0, 0.5], ["Rh", "2c", "1/3", "2/3", 0], ["Rh", "6i", 0.5, 0, 0.299], ["B", "2d", "1/3", "2/3", 0.5]], "relaxed_in": "r²SCAN", "starting_structure": "a calculated one from the Alexandria database"}, "ground_state": {"method": "r²SCAN", "program": "dft", "energy_above_hull_meV_per_atom": 78, "magnetic_order": "none"}, "notes_on_the_results": {"notes": ["The plasma frequency is 3.87 eV in the ab plane and 4.44 along c, with a root mean square of 4.07. On their own k-mesh, these sums have 0.94 states per eV and atom at the Fermi level.", "The resistivity times λ is 12.2 × 10⁻¹⁶ Ω m² in the ab plane and 8.15 along c, with a harmonic mean of 10.4."]}, "run_times": {"this_property": ["r²SCAN single point with band energies (12 atoms, 384 k-points, bands at 48 k-points): 22 s on 4 vCPUs (AMD EPYC).", "r²SCAN single point with band energies, 6 runs (12 atoms, 384 k-points): from 8 s (bands at 231 k-points) to 20 s (bands at 320 k-points) on 16 vCPUs (AMD EPYC), summing to 89 s.", "BoltzTraP2, band interpolation and Boltzmann transport, 4 runs (12 atoms, 9 bands): from 4 s (48 irreducible k-points) to 8 s (610 irreducible k-points) on 4 vCPUs (AMD EPYC), summing to 23 s.", "Together these used 27 vCPU-minutes."]}}